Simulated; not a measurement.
{"material": "amorphous Mg₂Y₂O₅ on monolayer WSe₂", "family": "amorphous insulators on monolayer channels", "design": {"channel": "WSe2", "host": "Mg", "guest": "Y", "share": 0.5, "nitrogen": 0}, "what": "one periodic stack of amorphous Mg₂Y₂O₅ and monolayer WSe₂, with two interfaces", "formula": "Mg30W12Y30H8O79Se24", "method": "A stack is periodic, with one perfect trigonal prismatic sheet of 12 formula units between the two faces of a film of the insulator. The film was melted and quenched alone by the learned potential PET-MAD, with every mass set to 25 u, and four hydrogens on each face, which extra anions balance (two H₂O in an oxide). Restraints kept it within 21 Å, the anions apart, and each hydrogen on an anion near its face. That potential, with D3's dispersion, laid the sheet on the film and set the stack's height. Then r²SCAN+rVV10 relaxed its atoms for up to about eight steps at Γ, and r²SCAN at one other k-point lined up the sheet and the film's middle by the potentials at their atoms. The insulator's edges are medians over 6 cells of the glass alone, which PET-MAD quenched and r²SCAN relaxed. They are from PBE0 with 1/ε∞ of exact exchange, in one snapshot of PET-MAD's zero-point and 300 K vibrations. The sheet is cut from the 2H crystal, as r²SCAN+rVV10 relaxes that. Its edges are the free sheet's in HSE06, each moved as spin–orbit coupling moves r²SCAN's. The code is our DFT code, but for the crystal, the spin–orbit shifts and the glass's ε∞, which are VASP's.", "check_against_measurements": {"summary": "This method failed its check, against 20 barriers for holes by photoemission on MoS₂ and WS₂ of one or more layers. A change of insulator was 1.31 eV off (root mean square), where 0.5 was allowed and predicting no change gives 1.28. The values were 1.0 eV off, and the worst, one each of TiO₂ and ZnO, 2.5 eV. Three changes of channel on silica were 0.95 eV off, against 0.57. Six conduction edges by internal photoemission were from 0.4 eV too low to 1.4 eV too high. These figures are from before hydrogen was tethered to the anions in the melt. The channel's gap, which the barrier for electrons subtracts, is unchecked, as are the density, the permittivity and the bonds.", "properties": {}}, "caveats": ["The barriers rest on the dipoles of the film's faces, which the potential and the assumed amount of hydrogen set, and the standard errors leave that out. The potential feels no long-range field, and nothing keeps a film unpolarised. So a stack's barriers are for the film's middle, between faces whose own can differ by 2 eV. An insulator that is grown on a sheet may meet it quite differently, and its screening of the sheet's gap isn't included.", "A stack has a gap if r²SCAN gives it over 0.3 eV at its one k-point. The others are averaged in, and the mean is unsound if they are the majority.", "By our own rule, a cell is partly crystallised if its cations' strongest Bragg peak is over half a perfect crystal's. Glassy ones have 0.15 to 0.4 of it, and some lie between.", "The hybrid's gaps of these glasses can miss those of real films by about 2 eV either way. Silica's is 9.9 eV against a measured 8.9 (Afanas'ev and Stesmans, 2000).", "The quick quench leaves defects in some films, such as molecules of water, or silicon with under four anions."], "this_stack": {"electron_barrier_ev": 2.31, "hole_barrier_ev": 1.597, "r2scan_gap_at_one_k_point_ev": 2.019}, "mean_of_all_stacks": {"electron_barrier_ev": 2.53, "hole_barrier_ev": 1.376, "percent_with_a_gap": 100.0}, "partly_crystallised": false, "strongest_bragg_peak_of_the_cations": 0.242, "closest_pair_across_without_hydrogen": {"atoms": "Se–O", "angstrom": 2.74}, "hydrogens_on_no_anion": 0, "oxygens_with_two_or_more_hydrogens": 0, "quench_ps": 15.0, "structure_from_learned_potential": {"lattice_angstrom": [[11.424, 0.0, 0.0], [-5.712, 9.894, 0.0], [0.0, 0.0, 26.169]], "sites_fractional": [["W", 0.1307, 0.6398, 0.0558], ["Se", 0.7977, 0.3071, 0.9924], ["Se", 0.7961, 0.3062, 0.12], ["W", 0.2987, 0.9735, 0.0573], ["Se", 0.964, 0.6402, 0.9924], ["Se", 0.9642, 0.639, 0.1192], ["W", 0.1306, 0.1432, 0.0578], ["Se", 0.7975, 0.8065, 0.9926], ["Se", 0.7963, 0.8066, 0.1188], ["W", 0.2925, 0.4699, 0.0555], ["Se", 0.9656, 0.1418, 0.9929], ["Se", 0.9619, 0.14, 0.1205], ["W", 0.4619, 0.8065, 0.0556], ["Se", 0.1285, 0.4728, 0.9918], ["Se", 0.1301, 0.4736, 0.12], ["W", 0.4646, 0.3076, 0.0564], ["Se", 0.1304, 0.9759, 0.9966], ["Se", 0.1298, 0.9729, 0.1204], ["W", 0.6298, 0.6382, 0.0558], ["Se", 0.2965, 0.305, 0.9926], ["Se", 0.299, 0.309, 0.1207], ["W", 0.798, 0.975, 0.0557], ["Se", 0.4607, 0.6369, 0.9935], ["Se", 0.46, 0.6373, 0.1173], ["W", 0.6306, 0.1403, 0.0558], ["Se", 0.2966, 0.8078, 0.9922], ["Se", 0.2969, 0.8056, 0.1202], ["W", 0.7967, 0.4732, 0.0561], ["Se", 0.4628, 0.1396, 0.9926], ["Se", 0.4657, 0.1413, 0.12], ["W", 0.9632, 0.805, 0.0565], ["Se", 0.6305, 0.4727, 0.992], ["Se", 0.6311, 0.4748, 0.1202], ["W", 0.9638, 0.307, 0.0564], ["Se", 0.6304, 0.9736, 0.9922], ["Se", 0.6299, 0.9721, 0.1188], ["Mg", 0.1855, 0.9772, 0.4037], ["Mg", 0.1497, 0.3743, 0.6363], ["O", 0.4086, 0.646, 0.2825], ["O", 0.7957, 0.8328, 0.4032], ["O", 0.5992, 0.7189, 0.2033], ["O", 0.0882, 0.7853, 0.6006], ["O", 0.9801, 0.1368, 0.4809], ["Y", 0.5133, 0.4425, 0.5522], ["O", 0.8391, 0.4861, 0.4014], ["O", 0.2903, 0.322, 0.3394], ["Y", 0.0264, 0.6423, 0.3767], ["O", 0.538, 0.2647, 0.8457], ["O", 0.21, 0.644, 0.3942], ["O", 0.4264, 0.1432, 0.2459], ["O", 0.8236, 0.4248, 0.648], ["Y", 0.2508, 0.5058, 0.3373], ["Y", 0.4357, 0.3477, 0.4099], ["O", 0.0984, 0.2545, 0.7725], ["O", 0.3525, 0.9897, 0.3709], ["Y", 0.0182, 0.6185, 0.6619], ["Y", 0.9628, 0.8822, 0.6111], ["O", 0.1343, 0.5317, 0.6102], ["O", 0.9622, 0.2218, 0.6541], ["Mg", 0.9892, 0.3066, 0.4639], ["Mg", 0.8129, 0.5984, 0.5536], ["O", 0.5127, 0.3638, 0.6367], ["O", 0.0442, 0.6312, 0.8242], ["O", 0.6779, 0.6205, 0.4988], ["O", 0.6573, 0.0749, 0.5882], ["O", 0.556, 0.2673, 0.4493], ["O", 0.911, 0.1091, 0.3554], ["O", 0.4205, 0.6199, 0.3931], ["Mg", 0.5597, 0.4236, 0.8017], ["O", 0.7749, 0.4219, 0.2582], ["Y", 0.7092, 0.4813, 0.3332], ["Mg", 0.6331, 0.7071, 0.6415], ["O", 0.3592, 0.0522, 0.6461], ["O", 0.2609, 0.1437, 0.4442], ["Mg", 0.4359, 0.4248, 0.6941], ["Y", 0.3712, 0.0343, 0.8393], ["O", 0.5318, 0.6424, 0.5774], ["Mg", 0.5277, 0.8143, 0.2388], ["O", 0.7772, 0.9983, 0.8619], ["Y", 0.5993, 0.1908, 0.7594], ["O", 0.381, 0.44, 0.4776], ["O", 0.6071, 0.9243, 0.3721], ["O", 0.6765, 0.1686, 0.6881], ["O", 0.8431, 0.0199, 0.7336], ["O", 0.6182, 0.0008, 0.2499], ["Mg", 0.8436, 0.7376, 0.4532], ["Mg", 0.1993, 0.4554, 0.7499], ["Y", 0.8909, 0.1463, 0.7989], ["Y", 0.6118, 0.7127, 0.3471], ["O", 0.9486, 0.572, 0.5156], ["O", 0.3789, 0.7824, 0.5958], ["O", 0.71, 0.9283, 0.5078], ["Y", 0.8674, 0.1036, 0.5573], ["O", 0.6552, 0.7727, 0.7935], ["Mg", 0.9192, 0.9065, 0.3406], ["Y", 0.585, 0.1431, 0.3882], ["O", 0.7289, 0.2013, 0.3219], ["Y", 0.6362, 0.2535, 0.6158], ["Mg", 0.7135, 0.7779, 0.5438], ["Y", 0.2288, 0.9793, 0.7165], ["O", 0.6805, 0.3981, 0.5504], ["Y", 0.3284, 0.1391, 0.3119], ["O", 0.5574, 0.8023, 0.686], ["O", 0.5338, 0.009, 0.8106], ["O", 0.611, 0.5485, 0.3941], ["O", 0.2164, 0.7825, 0.6929], ["O", 0.9021, 0.7139, 0.2291], ["Y", 0.8318, 0.8028, 0.743], ["O", 0.1093, 0.3613, 0.4006], ["Mg", 0.2579, 0.532, 0.445], ["Y", 0.8625, 0.5073, 0.7866], ["O", 0.9241, 0.8442, 0.8176], ["O", 0.3118, 0.9371, 0.5302], ["Mg", 0.4033, 0.111, 0.4884], ["Mg", 0.2876, 0.8874, 0.6065], ["O", 0.027, 0.4656, 0.3183], ["Mg", 0.7557, 0.7466, 0.2406], ["O", 0.767, 0.8688, 0.2947], ["Mg", 0.2699, 0.2498, 0.7683], ["Mg", 0.7173, 0.5176, 0.6804], ["Y", 0.7892, 0.013, 0.4302], ["O", 0.0216, 0.9435, 0.6931], ["O", 0.1142, 0.0286, 0.3458], ["O", 0.1426, 0.4532, 0.504], ["O", 0.2221, 0.8815, 0.7893], ["O", 0.6527, 0.3944, 0.7439], ["O", 0.7836, 0.6633, 0.619], ["Y", 0.2928, 0.189, 0.6175], ["Y", 0.4078, 0.8257, 0.4088], ["O", 0.8047, 0.2268, 0.4265], ["Y", 0.0966, 0.7903, 0.5145], ["Y", 0.6289, 0.1916, 0.248], ["O", 0.5495, 0.7539, 0.8854], ["Y", 0.1971, 0.2342, 0.5089], ["O", 0.3308, 0.6539, 0.7629], ["O", 0.7779, 0.9034, 0.6093], ["O", 0.3001, 0.4854, 0.6827], ["Mg", 0.5817, 0.876, 0.8283], ["O", 0.3677, 0.1463, 0.7716], ["O", 0.0499, 0.4966, 0.724], ["Y", 0.7668, 0.3732, 0.4772], ["O", 0.3778, 0.2209, 0.5403], ["O", 0.2361, 0.2098, 0.6947], ["Mg", 0.4876, 0.5596, 0.2414], ["O", 0.6292, 0.5813, 0.2857], ["O", 0.1891, 0.936, 0.8868], ["O", 0.9149, 0.8081, 0.5268], ["Y", 0.5126, 0.9154, 0.5323], ["Mg", 0.5002, 0.6417, 0.7547], ["O", 0.5257, 0.2798, 0.3455], ["O", 0.2768, 0.373, 0.5818], ["Mg", 0.7363, 0.024, 0.3103], ["O", 0.8733, 0.289, 0.5276], ["Y", 0.7393, 0.7424, 0.8624], ["Mg", 0.5323, 0.6191, 0.4554], ["Y", 0.3199, 0.5829, 0.5565], ["O", 0.6157, 0.6078, 0.7043], ["O", 0.0494, 0.8005, 0.4319], ["O", 0.8216, 0.2838, 0.7786], ["Mg", 0.8832, 0.3216, 0.6959], ["O", 0.5095, 0.0072, 0.4591], ["O", 0.4094, 0.4372, 0.7721], ["O", 0.7237, 0.5596, 0.8356], ["Mg", 0.1864, 0.6978, 0.7711], ["Mg", 0.0324, 0.1278, 0.7014], ["O", 0.9148, 0.7114, 0.3263], ["Mg", 0.906, 0.2873, 0.3595], ["O", 0.0808, 0.0932, 0.5785], ["O", 0.8921, 0.6467, 0.7219], ["Mg", 0.0669, 0.807, 0.8361], ["Y", 0.7068, 0.0034, 0.6662], ["Mg", 0.0109, 0.4626, 0.5519], ["Mg", 0.1071, 0.1929, 0.3705], ["O", 0.4102, 0.7128, 0.4845], ["Y", 0.3426, 0.6943, 0.6755], ["H", 0.9258, 0.716, 0.2877], ["H", 0.9747, 0.4575, 0.2879], ["H", 0.9795, 0.7613, 0.2075], ["H", 0.806, 0.4994, 0.2356], ["H", 0.1667, 0.9532, 0.9203], ["H", 0.475, 0.7055, 0.9081], ["H", 0.5997, 0.3008, 0.874], ["H", 0.7593, 0.0175, 0.8959]]}, "structure_after_r2scan": {"lattice_angstrom": [[11.424, 0.0, 0.0], [-5.712, 9.894, 0.0], [0.0, 0.0, 26.169]], "sites_fractional": [["W", 0.087, 0.5689, 0.0551], ["Se", 0.7535, 0.2355, 0.9924], ["Se", 0.7526, 0.236, 0.1201], ["W", 0.2553, 0.9026, 0.0553], ["Se", 0.9201, 0.5676, 0.991], ["Se", 0.9212, 0.5692, 0.1195], ["W", 0.0867, 0.0694, 0.0563], ["Se", 0.754, 0.7359, 0.991], ["Se", 0.7539, 0.7348, 0.1182], ["W", 0.2529, 0.401, 0.055], ["Se", 0.9211, 0.0703, 0.9922], ["Se", 0.9192, 0.0678, 0.1201], ["W", 0.4209, 0.7357, 0.0551], ["Se", 0.0857, 0.401, 0.9916], ["Se", 0.088, 0.4031, 0.1193], ["W", 0.4203, 0.235, 0.0557], ["Se", 0.086, 0.9016, 0.9933], ["Se", 0.0871, 0.901, 0.1189], ["W", 0.5868, 0.5687, 0.055], ["Se", 0.2532, 0.234, 0.9916], ["Se", 0.2544, 0.2361, 0.1197], ["W", 0.7533, 0.9024, 0.0554], ["Se", 0.4193, 0.568, 0.9914], ["Se", 0.4197, 0.5674, 0.1187], ["W", 0.5861, 0.0688, 0.056], ["Se", 0.2541, 0.736, 0.9911], ["Se", 0.2542, 0.7355, 0.1191], ["W", 0.7542, 0.4033, 0.0557], ["Se", 0.421, 0.069, 0.9914], ["Se", 0.4196, 0.0685, 0.1199], ["W", 0.9197, 0.7334, 0.0551], ["Se", 0.587, 0.4013, 0.9917], ["Se", 0.5867, 0.4029, 0.1196], ["W", 0.9201, 0.2355, 0.0563], ["Se", 0.5872, 0.9039, 0.9917], ["Se", 0.5867, 0.9013, 0.1193], ["Mg", 0.1941, 0.9947, 0.403], ["Mg", 0.1611, 0.3905, 0.6369], ["O", 0.4275, 0.6682, 0.2856], ["O", 0.8058, 0.8516, 0.4025], ["O", 0.6008, 0.7242, 0.2006], ["O", 0.0998, 0.8027, 0.6007], ["O", 0.9898, 0.1538, 0.4809], ["Y", 0.5243, 0.4582, 0.5523], ["O", 0.851, 0.5064, 0.4019], ["O", 0.3015, 0.3411, 0.3379], ["Y", 0.0377, 0.6618, 0.3765], ["O", 0.55, 0.2847, 0.8471], ["O", 0.2199, 0.662, 0.395], ["O", 0.4373, 0.1644, 0.2441], ["O", 0.8354, 0.4415, 0.6489], ["Y", 0.2619, 0.5256, 0.3384], ["Y", 0.4449, 0.3635, 0.4095], ["O", 0.1087, 0.2707, 0.7737], ["O", 0.3625, 0.0072, 0.371], ["Y", 0.0286, 0.6367, 0.6626], ["Y", 0.9754, 0.9001, 0.6111], ["O", 0.145, 0.5486, 0.6118], ["O", 0.9739, 0.2389, 0.6545], ["Mg", 0.0005, 0.3249, 0.4643], ["Mg", 0.8245, 0.6152, 0.5542], ["O", 0.5235, 0.3797, 0.6367], ["O", 0.0556, 0.655, 0.8269], ["O", 0.6902, 0.637, 0.4986], ["O", 0.6692, 0.0912, 0.589], ["O", 0.5664, 0.2848, 0.4488], ["O", 0.9222, 0.1244, 0.3543], ["O", 0.4314, 0.6379, 0.3942], ["Mg", 0.5748, 0.4423, 0.8011], ["O", 0.7894, 0.4406, 0.2573], ["Y", 0.72, 0.497, 0.3339], ["Mg", 0.6453, 0.7225, 0.6417], ["O", 0.3694, 0.0682, 0.6464], ["O", 0.2689, 0.163, 0.4425], ["Mg", 0.4452, 0.4411, 0.6937], ["Y", 0.3814, 0.058, 0.8402], ["O", 0.5442, 0.6594, 0.5774], ["Mg", 0.5582, 0.837, 0.2421], ["O", 0.7793, 0.0054, 0.8637], ["Y", 0.6133, 0.2057, 0.761], ["O", 0.3929, 0.4572, 0.4778], ["O", 0.6173, 0.944, 0.3714], ["O", 0.688, 0.1844, 0.6891], ["O", 0.8533, 0.0352, 0.7337], ["O", 0.6366, 0.0258, 0.2468], ["Mg", 0.8556, 0.7575, 0.4531], ["Mg", 0.2064, 0.4731, 0.751], ["Y", 0.9014, 0.1561, 0.8004], ["Y", 0.6203, 0.7279, 0.3476], ["O", 0.9606, 0.5886, 0.5162], ["O", 0.3894, 0.7995, 0.5965], ["O", 0.7213, 0.9451, 0.508], ["Y", 0.8783, 0.1207, 0.5578], ["O", 0.6627, 0.7889, 0.7936], ["Mg", 0.9263, 0.9306, 0.3392], ["Y", 0.5947, 0.1592, 0.3884], ["O", 0.7405, 0.2208, 0.3226], ["Y", 0.6483, 0.2707, 0.6167], ["Mg", 0.7256, 0.795, 0.5439], ["Y", 0.2409, 0.998, 0.7169], ["O", 0.692, 0.4148, 0.5509], ["Y", 0.3378, 0.1566, 0.3107], ["O", 0.5679, 0.8171, 0.6867], ["O", 0.5399, 0.0232, 0.8135], ["O", 0.6211, 0.5643, 0.3936], ["O", 0.2259, 0.7995, 0.6951], ["O", 0.9131, 0.7335, 0.226], ["Y", 0.8413, 0.818, 0.7429], ["O", 0.1224, 0.3785, 0.4012], ["Mg", 0.2696, 0.5492, 0.4463], ["Y", 0.8798, 0.523, 0.7868], ["O", 0.9333, 0.8693, 0.8181], ["O", 0.3225, 0.9527, 0.5295], ["Mg", 0.4137, 0.1275, 0.4881], ["Mg", 0.2985, 0.9049, 0.6059], ["O", 0.0385, 0.4826, 0.3186], ["Mg", 0.7612, 0.755, 0.2398], ["O", 0.7671, 0.8834, 0.2913], ["Mg", 0.2821, 0.2685, 0.7685], ["Mg", 0.7289, 0.5331, 0.6815], ["Y", 0.7989, 0.0315, 0.431], ["O", 0.0329, 0.9595, 0.6933], ["O", 0.1238, 0.046, 0.3444], ["O", 0.1542, 0.4689, 0.5053], ["O", 0.2331, 0.903, 0.7911], ["O", 0.6691, 0.4094, 0.7452], ["O", 0.7973, 0.6804, 0.6201], ["Y", 0.3038, 0.205, 0.6172], ["Y", 0.4183, 0.8433, 0.4096], ["O", 0.8167, 0.2452, 0.4264], ["Y", 0.1072, 0.8063, 0.5145], ["Y", 0.6401, 0.2131, 0.2495], ["O", 0.5511, 0.7599, 0.8888], ["Y", 0.2071, 0.2522, 0.5091], ["O", 0.3408, 0.671, 0.765], ["O", 0.7902, 0.9202, 0.6099], ["O", 0.3102, 0.5038, 0.684], ["Mg", 0.5843, 0.8865, 0.8303], ["O", 0.3818, 0.1659, 0.7718], ["O", 0.0559, 0.5137, 0.7269], ["Y", 0.7774, 0.3909, 0.4775], ["O", 0.3873, 0.237, 0.5398], ["O", 0.2474, 0.2274, 0.695], ["Mg", 0.4935, 0.5721, 0.2437], ["O", 0.64, 0.5965, 0.2854], ["O", 0.1941, 0.9749, 0.8866], ["O", 0.9265, 0.8251, 0.5272], ["Y", 0.5239, 0.9319, 0.5329], ["Mg", 0.5097, 0.6579, 0.754], ["O", 0.5357, 0.2954, 0.3446], ["O", 0.2892, 0.3902, 0.5827], ["Mg", 0.7475, 0.0454, 0.3101], ["O", 0.8837, 0.3058, 0.528], ["Y", 0.7478, 0.7596, 0.8615], ["Mg", 0.544, 0.6355, 0.4559], ["Y", 0.332, 0.6001, 0.5578], ["O", 0.6267, 0.6224, 0.705], ["O", 0.0594, 0.8182, 0.432], ["O", 0.8338, 0.2946, 0.7804], ["Mg", 0.8941, 0.3369, 0.6964], ["O", 0.5229, 0.025, 0.4594], ["O", 0.4225, 0.4542, 0.7726], ["O", 0.7376, 0.5801, 0.8353], ["Mg", 0.1986, 0.7194, 0.7732], ["Mg", 0.0428, 0.1438, 0.7017], ["O", 0.9234, 0.7288, 0.3255], ["Mg", 0.9185, 0.3047, 0.3598], ["O", 0.092, 0.1108, 0.5786], ["O", 0.9042, 0.6644, 0.7235], ["Mg", 0.0762, 0.8319, 0.8366], ["Y", 0.7166, 0.0185, 0.6664], ["Mg", 0.0218, 0.4787, 0.553], ["Mg", 0.1196, 0.2111, 0.3706], ["O", 0.4195, 0.7299, 0.4855], ["Y", 0.3526, 0.7127, 0.6765], ["H", 0.9363, 0.7343, 0.2875], ["H", 0.9849, 0.4746, 0.2886], ["H", 0.9934, 0.7885, 0.2066], ["H", 0.8235, 0.5203, 0.2358], ["H", 0.16, 0.0152, 0.9098], ["H", 0.4648, 0.6792, 0.8923], ["H", 0.6141, 0.3252, 0.8746], ["H", 0.7662, 0.0331, 0.897]]}, "definitions": "The barrier for holes is the channel's valence edge less the insulator's, and that for electrons is the insulator's conduction edge less the channel's. By our own rule, the glass's valence edge passes over one filled level for every 20 anions, which in oxides usually puts it 0.2 to 0.7 eV under the highest, and with nitrogen can put it further. Its conduction edge passes over up to as many empty levels that are spread over fewer than ten atoms.", "run_times": ["r²SCAN and HSE06 on the channel in our DFT code, 2 runs (3 to 12 atoms): 24 to 45 s each on 16 vCPUs (AMD EPYC, Intel Xeon).", "melt, quench and vibrations of the glass with PET-MAD, 6 runs (108 atoms): 1,428 to 1,977 s each on 4 vCPUs (AMD EPYC).", "r²SCAN relaxation of the glass in our DFT code, 6 runs (108 atoms): 84 to 479 s each on 16 vCPUs (AMD EPYC, Intel Xeon).", "levels of the glass in our DFT code, once with HSE06 and twice with dielectric-dependent PBE0, 6 runs (108 atoms): 195 to 563 s each on 16 vCPUs (AMD EPYC, Intel Xeon).", "melt and quench of the film with PET-MAD, 16 runs (147 atoms): 1,345 to 2,905 s each on 4 vCPUs (AMD EPYC, Intel Xeon).", "relaxation of the sheet on the film with PET-MAD and D3, 16 runs (183 atoms): 555 to 850 s each on 4 vCPUs (AMD EPYC).", "r²SCAN+rVV10 relaxation of the stack in our DFT code, 16 runs (183 atoms): 96 to 164 s each on 16 vCPUs (AMD EPYC, Intel Xeon)."]}